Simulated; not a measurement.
{"property": "binding energies and charge levels of a defect pair", "host": "wurtzite GaN", "formula": "GaN", "space_group": "P6_3mc", "defect": "As on a site of N next to an interstitial H", "symbol": "As_N–H_i", "method": "The defects' values and the gaps are calculated by DFT, and not measured. The main ones are the hybrid HSE06's, with r²SCAN's beside them where those were obtained. The program is the DFT code, a plane-wave PAW code, at 420 eV, with one mean-value k-point in each supercell. In every functional the cell is held at r²SCAN's lattice, and the host's sites and the distances between them are r²SCAN's. At each charge r²SCAN relaxed many starts in the small cell (sites, bonds made or broken, spins and random moves), and the best of those in the main cell. HSE06 then relaxed the best few at the charges that might be stable, with further starts where a carrier might settle on one atom. Charged cells have Kumagai and Oba's correction (Phys. Rev. B 89, 195205), by our own code, with the static permittivity. Band edges are the perfect crystal's in the same functional, a hybrid's from a coarse mesh plus r²SCAN's change to a fine one, and they aren't shifted to the measured gap. As a check of the size, r²SCAN's lowest structures were relaxed again in the large cell. There is no spin–orbit coupling, dispersion term or vibrational energy. Each run's spin is collinear and fixed. Open shells with no net spin were tried only on dangling bonds in a covalent crystal, or where some moments had turned over by themselves. Holes on separate anions were mostly tried only with parallel spins, so their net spin is undecided.", "known_error": "Against 60 measured levels of pairs, most of them in Si and none a deep one in an oxide, this method's HSE06 missed by 0.09 eV on average and by at most 0.42, so close levels or spins may be in the wrong order, and 14 of the 60 came out metastable or at or beyond a band's edge. Against 18 measured binding energies HSE06 missed by 0.21 eV on average and by at most 0.74, nearly always binding too strongly. Other functionals' values weren't checked against measurements. Levels in wide-gap oxides and nitrides are probably less sure, since they move with the share of exact exchange. The large cell moved about 95% of r²SCAN's levels and bindings by 0.09 eV or less, though it tends to move a layered host's further. Searching 61 defects again, with three times the random moves, found a lower state in HSE06 for 5 of them, by 0.2 to 0.5 eV, and at 7 of 183 stable charges.", "definitions": "The two parts are nearest neighbours of their kinds of site, and an interstitial lies beside its partner or on an atom beside it. A binding energy is the separate parts' energy less the pair's, so it's positive where they attract. At a fixed charge the parts share it in the cheapest way that their counted states allow, which may leave a hole (h⁺) or an electron (e⁻) to the crystal. At a given Fermi level each has its own stable charge, and electrons come and go at that level. A neutral defect is the lowest of its neutral state and its charged ones with their carriers given to the crystal, at the band's edge or self-trapped. Each charge has the lowest sites, shape and spin that were found for it, so a level may join states on unlike sites. Levels are thermodynamic. Stable charges, structures and unlabelled values are HSE06's. A level at or just beyond an edge is of a localised state, and may lie inside the real gap, above all where HSE06's is too narrow. Another functional's values are for the same charges, from its own valence band, and may lie outside its own gap. They're left out where no such state was obtained in it, or its lowest isn't counted. A state isn't counted if a carrier has over 30% of its weight spread on the far half of the atoms, so shallow, hydrogen-like levels are missing, and such a donor or acceptor shows as charged across the gap. Nor is one in which the host breaks down at an extreme charge, by joining its anions with more holes than the parts bring or by further atoms leaving their sites, though most that have a milder charge's shape do count, as do most pairs with v_O at +2. Such states weren't searched in full. A state's energy is its cell's less the perfect cell's, with its electrons exchanged at the valence band's top and no reservoir for its atoms. Its nearest atoms are in Å from its middle. An atom's moment is the spin in its share of the cell, which can be a neighbour's dangling bond's. A small v is a vacancy.", "notes_with_values_in_HSE06_unless_they_name_another_method": [], "band_gap_eV": {"HSE06": 3.2, "r2SCAN": 2.35}, "binding_energies": {"at_fixed_charge": [{"reaction": "As_N(0) + H_i(+1) → As_N–H_i(+1)", "binding_eV": {"HSE06": 0.09, "r2SCAN": 0.11, "r2SCAN_in_the_large_cell": 0.14}}, {"reaction": "As_N(0) + H_i(-1) → As_N–H_i(-1)", "binding_eV": {"HSE06": 0.41, "r2SCAN": 0.4, "r2SCAN_in_the_large_cell": 0.42}}], "by_fermi_level_in_HSE06": [{"fermi_level": "the valence band's top", "reaction": "As_N(+1) + H_i(+1) + e⁻ → As_N–H_i(+1)", "binding_eV": {"HSE06": -0.32}}, {"fermi_level": "mid-gap", "reaction": "As_N(0) + H_i(+1) → As_N–H_i(+1)", "binding_eV": {"HSE06": 0.09}}, {"fermi_level": "the conduction band's bottom", "reaction": "As_N(0) + H_i(-1) → As_N–H_i(-1)", "binding_eV": {"HSE06": 0.41}}], "between_neutral_defects_in_HSE06": {"binding_eV": {"HSE06": 0.09}, "with_their_carriers_in_the_crystal": ["As_N–H_i(+1)", "H_i(+1)"]}}, "stable_charges_in_HSE06": [1, -1], "charge_transition_levels": [{"transition": "(+1/-1)", "above_valence_band_eV": {"HSE06": 2.67, "r2SCAN": 2.07, "r2SCAN_in_the_large_cell": 2.08}, "below_conduction_band_in_HSE06_eV": 0.53}], "levels_of_metastable_charges_between": [{"transition": "(0/-1)", "above_valence_band_eV": {"HSE06": 2.02, "r2SCAN": 1.48}, "below_conduction_band_in_HSE06_eV": 1.17}], "parts_alone": {"As_N": {"stable_charges_in_HSE06": [1, 0], "charge_transition_levels": [{"transition": "(+1/0)", "above_valence_band_eV": {"HSE06": 0.4, "r2SCAN": 0.06, "r2SCAN_in_the_large_cell": 0.05}, "below_conduction_band_in_HSE06_eV": 2.79}]}, "H_i": {"stable_charges_in_HSE06": [1, -1], "charge_transition_levels": [{"transition": "(+1/-1)", "above_valence_band_eV": {"HSE06": 2.83, "r2SCAN": 2.22, "r2SCAN_in_the_large_cell": 2.22}, "below_conduction_band_in_HSE06_eV": 0.37}], "levels_of_metastable_charges_between": [{"transition": "(0/-1)", "above_valence_band_eV": {"HSE06": 2.01, "r2SCAN": 1.48}, "below_conduction_band_in_HSE06_eV": 1.18}]}}, "states": [{"method": "HSE06", "charge": 4, "stable_for_fermi_levels_eV": null, "net_spin_μB": 1, "structure": "One As lies 0.58 Å from a 4-fold site of N, with 1 N at 1.94 Å, 1 H at 2.24 Å and 4 Ga at 2.30 to 2.66 Å. One H lies between the sites, with 1 N at 1.01 Å. Those two atoms are 2.24 Å apart. Of the host's other atoms, these have drawn together: Ga–Ga from 3.18 to 2.64 Å, Ga–Ga from 3.18 to 2.64 Å and Ga–N from 3.23 to 2.13 Å. Of the host's other atoms, these have drawn apart: Ga–N from 1.95 to 2.82 Å and Ga–N from 1.95 to 3.11 Å. Its largest moments, in μB, are 0.45 on As.", "energy_eV": {"HSE06": -4485.655}, "of_which_Kumagai_Oba_correction_eV": 2.919}, {"method": "HSE06", "charge": 3, "stable_for_fermi_levels_eV": null, "net_spin_μB": 2, "structure": "One H lies between the sites, with 1 N at 1.01 Å. One As lies on a 4-fold site of N, with 4 Ga at 2.32 to 2.43 Å and 1 H at 2.70 Å. Those two atoms are 2.70 Å apart. Of the host's other atoms, these have drawn apart: Ga–N from 1.95 to 2.83 Å. Its largest moments, in μB, are 0.79 on As.", "energy_eV": {"HSE06": -4486.311}, "of_which_Kumagai_Oba_correction_eV": 1.732}, {"method": "HSE06", "charge": 2, "stable_for_fermi_levels_eV": null, "net_spin_μB": 1, "structure": "One H lies between the sites, with 1 N at 1.03 Å. One As lies on a 4-fold site of N, with 1 H at 2.17 Å and 4 Ga at 2.31 to 2.36 Å. Those two atoms are 2.17 Å apart. Its largest moments, in μB, are 0.39 on As.", "energy_eV": {"HSE06": -4486.76}, "of_which_Kumagai_Oba_correction_eV": 0.879}, {"method": "HSE06", "charge": 1, "stable_for_fermi_levels_eV": [0.0, 2.67], "net_spin_μB": 0, "structure": "One H lies between the sites, with 1 N at 1.02 Å. One As lies on a 4-fold site of N, with 1 H at 2.25 Å and 4 Ga at 2.27 to 2.28 Å. Those two atoms are 2.25 Å apart. Of the host's other atoms, these have drawn apart: N–Ga from 1.95 to 2.58 Å.", "energy_eV": {"HSE06": -4486.772}, "of_which_Kumagai_Oba_correction_eV": 0.291, "nearest_atoms": ["H 0.00 0.68 -0.90", "As 0.00 -0.68 0.90", "N 0.00 1.37 -1.65", "Ga 0.00 -1.18 -1.31", "Ga 1.67 2.16 -0.96", "Ga -1.66 2.17 -0.97", "Ga 0.00 1.46 1.70", "Ga -1.84 -1.76 1.70", "Ga 1.84 -1.76 1.70"], "next_state_found": {"method": "HSE06", "higher_by_eV": {"HSE06": 0.03}, "net_spin_μB": 0, "structure": "One As lies on a 4-fold site of N, with 1 H at 2.25 Å and 4 Ga at 2.25 to 2.29 Å. One H lies between the sites, with 1 N at 1.03 Å. Those two atoms are 2.25 Å apart. Of the host's other atoms, these have drawn apart: Ga–N from 1.95 to 2.55 Å."}}, {"method": "HSE06", "charge": 0, "stable_for_fermi_levels_eV": null, "net_spin_μB": 1, "structure": "One H lies between the sites, with 1 N at 1.05 Å. One As lies on a 4-fold site of N, with 4 Ga at 2.27 to 2.30 Å and 1 H at 2.91 Å. Those two atoms are 2.91 Å apart. Of the host's other atoms, these have drawn apart: N–Ga from 1.95 to 2.86 Å. Its largest moments, in μB, are 0.24 on H, 0.24 on Ga and 0.15 on N.", "energy_eV": {"HSE06": -4483.458}, "of_which_Kumagai_Oba_correction_eV": 0}, {"method": "HSE06", "charge": -1, "stable_for_fermi_levels_eV": [2.67, 3.2], "net_spin_μB": 0, "structure": "One As lies on a 4-fold site of N, with 4 Ga at 2.26 to 2.30 Å. One H lies between the sites, with 3 Ga at 1.62 to 1.92 Å. Those two atoms are 3.92 Å apart.", "energy_eV": {"HSE06": -4481.436}, "of_which_Kumagai_Oba_correction_eV": 0.039, "nearest_atoms": ["As -1.59 -0.91 -0.69", "H 1.59 0.91 0.69", "Ga 0.29 0.16 0.09", "Ga 3.10 -0.02 -0.04", "Ga 1.54 2.69 -0.05", "N 3.14 -0.08 1.94", "N 1.50 2.77 1.94", "Ga -1.68 -3.05 0.03", "Ga -3.49 0.07 0.03", "Ga -1.67 -0.96 -2.96", "N 3.16 1.83 -0.76", "N -0.10 -0.06 2.04", "N -0.09 1.92 -0.77", "N 1.62 -1.05 -0.77", "Ga 3.08 1.78 2.52", "Ga 1.52 -0.97 2.56", "Ga -0.08 1.80 2.56"], "next_state_found": {"method": "HSE06", "higher_by_eV": {"HSE06": 0.39}, "net_spin_μB": 0, "structure": "One H lies between the sites, with 2 Ga at 1.76 to 1.77 Å. One As lies on a 4-fold site of N, with 4 Ga at 2.24 to 2.27 Å and 1 H at 2.34 Å. Those two atoms are 2.34 Å apart."}}], "search": {"charges_tried": [-3, -2, -1, 0, 1, 2, 3, 4, 5], "r2SCAN_relaxations_in_the_small_cell": 552, "r2SCAN_relaxations_in_the_main_cell": 59, "HSE06_relaxations": 26}, "host_crystal": {"lattice": "relaxed in r²SCAN", "primitive_cell_Å": ["3.1830 0.0000 0.0000", "-1.5915 2.7566 0.0000", "0.0000 0.0000 5.1833"], "atoms_Å": ["Ga 0.0000 1.8377 0.0001", "Ga 1.5915 0.9189 2.5917", "N 0.0000 1.8377 1.9530", "N 1.5915 0.9189 4.5447"], "static_permittivity_in_r2SCAN_xx_yy_zz": [9.6, 9.6, 10.6], "supercells": {"small": {"atoms": 72, "nearest_image_Å": 9.9}, "main": {"atoms": 156, "nearest_image_Å": 12.6, "matrix": [[3, -1, 1], [-2, -3, 2], [1, -2, -2]], "k_point": [0.23, 0.27, 0.25]}, "large": {"atoms": 312, "nearest_image_Å": 16.4}}}, "run_times": ["search of many r²SCAN relaxations, four at a time, in the small cell, 12 runs (72 to 73 atoms): 642 to 2,264 s each on 16 vCPUs (AMD EPYC).", "r²SCAN relaxation, in the main cell, 60 runs: 46 to 315 s each on 8 vCPUs (AMD EPYC).", "HSE06 band edges, in the primitive cell (4 atoms): 11 s on 32 vCPUs (AMD EPYC).", "r²SCAN band edges, in the primitive cell, 2 runs (4 atoms): 6 to 9 s each on 32 vCPUs (AMD EPYC).", "HSE06 relaxation, in the main cell, 27 runs: 6 to 21 s each on one H100.", "r²SCAN relaxation, in the large cell: 58 s on 32 vCPUs (AMD EPYC).", "r²SCAN relaxation, in the large cell, 3 runs: 6 to 11 s each on one H100."]}